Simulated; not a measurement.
{"material": "amorphous Zn₀.₆Si₀.₄O₁.₄ on GaN", "family": "amorphous insulators on GaN and silicon carbide", "design": {"channel": "GaN", "host": "Zn", "guest": "Si", "share": 0.4, "nitrogen": 0}, "what": "one cell of amorphous Zn₀.₆Si₀.₄O₁.₄", "formula": "Zn32O74Si21", "method": "Quenched from the melt with the learned potential PET-MAD, which also gave the vibrations, and relaxed with its cell in r²SCAN (our DFT code). The gap with vibrations is from one snapshot, so its difference from the gap at rest is noisy. A gap is at Γ. It passes over one filled level for every 20 anions, and up to as many empty ones that are spread over fewer than ten atoms. The optical permittivity is from r²SCAN in VASP.", "check_against_measurements": {"summary": "Barriers for holes were compared with 18 photoemission values from three groups, mostly of simple oxides on GaN. A change of insulator within one group's values was 0.63 eV off, against 1.03 eV for predicting no change, but among the metal oxides alone it was hardly better than predicting no change. Barriers for electrons failed the same check (1.6 eV off, no better than no change), and oxynitrides, the interface's own dipole and the other properties are unchecked.", "properties": {"barrier for holes": {"bar": "missed, with an error in a change of 0.63 eV, where 0.5 was allowed and predicting no change gives 1.03", "least_change_taken_as_resolved": "0.65 eV"}}, "failed": {"barrier for electrons": "an error in a change of 1.63 eV, against a bar of 0.50 and 1.60 for predicting no change"}}, "known_limit": "Against 12 measured cases on GaN and SiC, ten of this method's conduction edges were within about 0.8 eV, as often high as low. MgO's was about 3 eV too low, and that of an oxide of Al and Ti 1.5 eV too high. So a change in the barrier for electrons between insulators was no better than predicting none.", "caveats": ["By our own rule, a cell is partly crystallised if its cations' strongest Bragg peak is over half a perfect crystal's. Glassy ones have 0.15 to 0.4 of it, and some lie between.", "The hybrid's gaps of these glasses can miss those of real films by about 2 eV either way. Silica's is 9.9 eV against a measured 8.9 (Afanas'ev and Stesmans, 2000), and MgO's barriers on GaN are 2.3 eV for holes and 0.1 for electrons, against a measured 1.2 and 2.8 (Supardan and colleagues, 2019)."], "quench_ps": 15.3, "partly_crystallised": false, "density_g_cm3": 3.68, "optical_permittivity_zz": 2.757, "gap_ev": {"r2scan": 2.843, "hse06": 4.122, "dielectric_dependent_pbe0": 6.003, "dielectric_dependent_pbe0_with_vibrations": 5.937}, "cations": {"Si": {"anions_around": 4.0, "median_bond_angstrom": 1.63}, "Zn": {"anions_around": 3.812, "median_bond_angstrom": 1.965}}, "largest_force_left_ev_angstrom": 0.044, "structure_from_learned_potential": {"lattice_angstrom": [[12.088, 0.0, 0.0], [0.0, 12.088, 0.0], [0.0, 0.0, 12.088]], "sites_fractional": [["O", 0.1785, 0.9511, 0.5437], ["O", 0.3369, 0.7886, 0.5831], ["Zn", 0.9831, 0.5212, 0.3127], ["O", 0.7775, 0.7013, 0.228], ["Zn", 0.6472, 0.698, 0.4448], ["Zn", 0.3952, 0.6426, 0.5862], ["Zn", 0.885, 0.7528, 0.3418], ["Si", 0.5348, 0.7511, 0.935], ["Si", 0.6933, 0.0191, 0.1334], ["O", 0.7903, 0.3963, 0.9329], ["O", 0.4636, 0.079, 0.7999], ["O", 0.2654, 0.9306, 0.7408], ["Zn", 0.5433, 0.9972, 0.4815], ["Si", 0.8266, 0.7678, 0.6105], ["O", 0.9385, 0.0223, 0.0282], ["Si", 0.2728, 0.1278, 0.9867], ["O", 0.887, 0.8166, 0.0068], ["Zn", 0.4283, 0.2634, 0.5571], ["O", 0.0832, 0.4526, 0.4378], ["Si", 0.9006, 0.986, 0.7192], ["O", 0.6611, 0.7691, 0.9609], ["O", 0.6917, 0.5548, 0.1086], ["O", 0.5181, 0.6195, 0.9134], ["Zn", 0.1583, 0.7091, 0.2729], ["O", 0.3, 0.4043, 0.1432], ["O", 0.0682, 0.1812, 0.4932], ["Si", 0.0643, 0.534, 0.0578], ["O", 0.063, 0.471, 0.1744], ["O", 0.1483, 0.1967, 0.7113], ["O", 0.0108, 0.6722, 0.3081], ["O", 0.8604, 0.1105, 0.6832], ["Si", 0.0169, 0.7885, 0.0431], ["Zn", 0.1296, 0.0832, 0.6081], ["O", 0.276, 0.5226, 0.5498], ["O", 0.5661, 0.3388, 0.0916], ["O", 0.5156, 0.1943, 0.2572], ["Si", 0.0503, 0.2047, 0.3619], ["Zn", 0.551, 0.4859, 0.4393], ["O", 0.636, 0.86, 0.3789], ["O", 0.1576, 0.1537, 0.0519], ["O", 0.3897, 0.6006, 0.1255], ["O", 0.0399, 0.0953, 0.2822], ["Zn", 0.4214, 0.0829, 0.2008], ["O", 0.9637, 0.2587, 0.8921], ["Zn", 0.6585, 0.4402, 0.9997], ["Zn", 0.1277, 0.9053, 0.823], ["O", 0.1921, 0.3883, 0.7952], ["O", 0.375, 0.4628, 0.9555], ["Zn", 0.4116, 0.317, 0.0684], ["O", 0.3779, 0.1639, 0.0639], ["Zn", 0.0654, 0.9005, 0.4301], ["O", 0.1633, 0.2626, 0.307], ["Zn", 0.0054, 0.3429, 0.524], ["O", 0.8421, 0.9481, 0.8346], ["Si", 0.0646, 0.6753, 0.6463], ["Zn", 0.6178, 0.2279, 0.3934], ["O", 0.1927, 0.5587, 0.0228], ["O", 0.2807, 0.0109, 0.2099], ["O", 0.5502, 0.4157, 0.8529], ["O", 0.5305, 0.6191, 0.5161], ["O", 0.1042, 0.6499, 0.5209], ["O", 0.9214, 0.9112, 0.3726], ["O", 0.3621, 0.2878, 0.6995], ["Zn", 0.248, 0.5094, 0.7094], ["Si", 0.176, 0.5499, 0.4629], ["O", 0.4808, 0.768, 0.2414], ["O", 0.8356, 0.4862, 0.2661], ["Si", 0.6121, 0.2455, 0.1761], ["Zn", 0.511, 0.2859, 0.7799], ["O", 0.6441, 0.567, 0.3355], ["O", 0.4451, 0.7891, 0.0298], ["O", 0.4424, 0.1004, 0.5676], ["Zn", 0.6145, 0.8422, 0.7288], ["Zn", 0.0358, 0.4415, 0.7831], ["O", 0.5797, 0.9574, 0.1813], ["Si", 0.3102, 0.5119, 0.0644], ["Zn", 0.7744, 0.9741, 0.3851], ["Si", 0.8499, 0.9436, 0.9683], ["O", 0.5997, 0.1945, 0.6819], ["O", 0.0521, 0.8605, 0.1521], ["O", 0.0009, 0.4588, 0.9614], ["O", 0.7997, 0.7359, 0.4826], ["Zn", 0.3853, 0.9474, 0.8452], ["O", 0.0316, 0.0008, 0.7368], ["O", 0.9336, 0.6983, 0.6537], ["Si", 0.2374, 0.8604, 0.6287], ["Zn", 0.8559, 0.328, 0.2358], ["O", 0.3962, 0.5508, 0.7468], ["Si", 0.2442, 0.2687, 0.7685], ["Zn", 0.9754, 0.2194, 0.7377], ["O", 0.2722, 0.7765, 0.164], ["O", 0.5277, 0.3356, 0.4656], ["O", 0.8635, 0.9013, 0.6207], ["Zn", 0.1839, 0.1365, 0.2092], ["O", 0.1003, 0.5796, 0.7314], ["O", 0.9601, 0.3606, 0.6696], ["O", 0.7281, 0.9658, 0.0172], ["O", 0.9155, 0.2912, 0.0918], ["O", 0.2839, 0.2095, 0.8823], ["O", 0.7022, 0.2877, 0.2655], ["O", 0.007, 0.6555, 0.0597], ["O", 0.6601, 0.1443, 0.1022], ["O", 0.6826, 0.0915, 0.4559], ["Si", 0.3956, 0.733, 0.1409], ["Si", 0.9065, 0.3534, 0.9719], ["Si", 0.5176, 0.0835, 0.6809], ["O", 0.2777, 0.9951, 0.962], ["Zn", 0.2975, 0.9149, 0.34], ["O", 0.1859, 0.8245, 0.3747], ["O", 0.7887, 0.0075, 0.225], ["O", 0.5966, 0.9778, 0.6437], ["O", 0.1307, 0.7881, 0.6804], ["O", 0.451, 0.9568, 0.3525], ["O", 0.4966, 0.8284, 0.83], ["O", 0.9444, 0.2872, 0.363], ["Si", 0.7348, 0.5702, 0.2363], ["Si", 0.5414, 0.8787, 0.2857], ["O", 0.1086, 0.8255, 0.9537], ["Zn", 0.1901, 0.4171, 0.2656], ["Si", 0.4584, 0.5149, 0.858], ["Zn", 0.2096, 0.9063, 0.0878], ["Zn", 0.0014, 0.165, 0.0207], ["Zn", 0.9526, 0.976, 0.2135], ["Zn", 0.7502, 0.7112, 0.0692], ["Zn", 0.7277, 0.1264, 0.6055], ["O", 0.7198, 0.7456, 0.6836], ["O", 0.2261, 0.567, 0.3385]]}, "structure_after_r2scan": {"lattice_angstrom": [[12.095, -0.105, -0.023], [-0.105, 12.135, 0.082], [-0.023, 0.082, 11.886]], "sites_fractional": [["O", 0.2384, 0.9681, 0.5432], ["O", 0.3599, 0.7875, 0.5874], ["Zn", 0.9818, 0.5411, 0.311], ["O", 0.7738, 0.6957, 0.2176], ["Zn", 0.6447, 0.6949, 0.4411], ["Zn", 0.4033, 0.638, 0.5915], ["Zn", 0.8654, 0.7501, 0.3349], ["Si", 0.5351, 0.7487, 0.9318], ["Si", 0.6806, 0.0202, 0.1256], ["O", 0.7878, 0.3871, 0.9271], ["O", 0.4727, 0.0899, 0.8149], ["O", 0.279, 0.9216, 0.7523], ["Zn", 0.5433, 0.0025, 0.4906], ["Si", 0.8299, 0.7683, 0.6107], ["O", 0.9286, 0.0279, 0.0292], ["Si", 0.2718, 0.127, 0.9941], ["O", 0.8819, 0.8216, 0.0095], ["Zn", 0.4396, 0.2676, 0.569], ["O", 0.0808, 0.4537, 0.4293], ["Si", 0.9056, 0.9864, 0.7094], ["O", 0.6633, 0.7672, 0.9517], ["O", 0.698, 0.5457, 0.0987], ["O", 0.5178, 0.6175, 0.9109], ["Zn", 0.1718, 0.7082, 0.2738], ["O", 0.2878, 0.4063, 0.1434], ["O", 0.0601, 0.1671, 0.4938], ["Si", 0.0582, 0.5402, 0.0543], ["O", 0.0554, 0.4794, 0.175], ["O", 0.1508, 0.192, 0.7076], ["O", 0.0115, 0.6937, 0.3109], ["O", 0.8699, 0.1125, 0.6783], ["Si", 0.0141, 0.793, 0.0389], ["Zn", 0.1394, 0.0756, 0.5987], ["O", 0.2763, 0.518, 0.5483], ["O", 0.5604, 0.3399, 0.0951], ["O", 0.5168, 0.1912, 0.2619], ["Si", 0.0411, 0.1996, 0.3637], ["Zn", 0.5547, 0.4809, 0.4396], ["O", 0.639, 0.8536, 0.3732], ["O", 0.1539, 0.1449, 0.056], ["O", 0.3845, 0.5996, 0.1259], ["O", 0.0263, 0.1004, 0.2732], ["Zn", 0.4198, 0.0774, 0.2121], ["O", 0.9679, 0.2617, 0.8884], ["Zn", 0.6557, 0.4323, 0.991], ["Zn", 0.1307, 0.8986, 0.8117], ["O", 0.1885, 0.385, 0.7935], ["O", 0.3674, 0.4654, 0.9532], ["Zn", 0.4051, 0.3195, 0.0907], ["O", 0.3715, 0.1672, 0.0775], ["Zn", 0.0476, 0.8555, 0.3834], ["O", 0.1546, 0.2614, 0.3108], ["Zn", 0.992, 0.3485, 0.5155], ["O", 0.8479, 0.9503, 0.8293], ["Si", 0.0736, 0.6822, 0.643], ["Zn", 0.6247, 0.2265, 0.3946], ["O", 0.187, 0.5628, 0.0194], ["O", 0.276, 0.0122, 0.2349], ["O", 0.5445, 0.41, 0.8575], ["O", 0.5353, 0.6115, 0.5174], ["O", 0.1044, 0.6431, 0.5183], ["O", 0.9079, 0.9071, 0.3555], ["O", 0.3635, 0.2884, 0.7058], ["Zn", 0.2476, 0.5082, 0.7101], ["Si", 0.1773, 0.5469, 0.4612], ["O", 0.4717, 0.7675, 0.2473], ["O", 0.836, 0.4888, 0.2707], ["Si", 0.6095, 0.2424, 0.1741], ["Zn", 0.5029, 0.2668, 0.8071], ["O", 0.6395, 0.5633, 0.3276], ["O", 0.4501, 0.7862, 0.0305], ["O", 0.4494, 0.1035, 0.5791], ["Zn", 0.6271, 0.8429, 0.7367], ["Zn", 0.0361, 0.4482, 0.779], ["O", 0.5679, 0.957, 0.1789], ["Si", 0.3032, 0.5135, 0.0618], ["Zn", 0.7678, 0.9759, 0.3812], ["Si", 0.8442, 0.9463, 0.9652], ["O", 0.6078, 0.1993, 0.6919], ["O", 0.0531, 0.8685, 0.146], ["O", 0.9951, 0.4645, 0.9567], ["O", 0.7988, 0.7272, 0.4846], ["Zn", 0.3939, 0.9504, 0.8599], ["O", 0.0382, 0.9914, 0.7187], ["O", 0.9442, 0.7104, 0.6526], ["Si", 0.2642, 0.8642, 0.6294], ["Zn", 0.8584, 0.3329, 0.235], ["O", 0.3982, 0.5479, 0.7426], ["Si", 0.2432, 0.2671, 0.7689], ["Zn", 0.986, 0.2222, 0.7299], ["O", 0.2686, 0.7736, 0.155], ["O", 0.5352, 0.3316, 0.4666], ["O", 0.8581, 0.904, 0.6122], ["Zn", 0.1812, 0.1353, 0.2173], ["O", 0.1067, 0.5895, 0.7354], ["O", 0.9612, 0.3655, 0.6654], ["O", 0.7198, 0.9677, 0.0085], ["O", 0.9179, 0.2937, 0.0908], ["O", 0.2818, 0.2074, 0.886], ["O", 0.7063, 0.2818, 0.2591], ["O", 0.0004, 0.6598, 0.0594], ["O", 0.6451, 0.1439, 0.091], ["O", 0.6849, 0.0907, 0.4606], ["Si", 0.3927, 0.7316, 0.1409], ["Si", 0.9062, 0.3528, 0.9669], ["Si", 0.5271, 0.0875, 0.6919], ["O", 0.2852, 0.9949, 0.9762], ["Zn", 0.2907, 0.9388, 0.3869], ["O", 0.1908, 0.8217, 0.3831], ["O", 0.7755, 0.0151, 0.2194], ["O", 0.6029, 0.9821, 0.6565], ["O", 0.146, 0.7953, 0.6613], ["O", 0.4544, 0.9554, 0.3639], ["O", 0.4984, 0.8304, 0.8283], ["O", 0.9374, 0.2838, 0.3696], ["Si", 0.7325, 0.5649, 0.2302], ["Si", 0.5362, 0.8772, 0.2895], ["O", 0.0979, 0.8216, 0.9403], ["Zn", 0.1774, 0.4147, 0.2667], ["Si", 0.4572, 0.5114, 0.8579], ["Zn", 0.2109, 0.9148, 0.1067], ["Zn", 0.0011, 0.1678, 0.0213], ["Zn", 0.9401, 0.9835, 0.202], ["Zn", 0.7552, 0.7024, 0.0551], ["Zn", 0.731, 0.1312, 0.6122], ["O", 0.7283, 0.744, 0.692], ["O", 0.2265, 0.5682, 0.3352]]}, "run_times": ["r²SCAN and HSE06 on the channel's crystal in our DFT code (4 atoms): 11 s on 16 vCPUs (Intel Xeon).", "melt, quench and vibrations of the glass with PET-MAD, 6 runs (127 atoms): 2,845 to 3,026 s each on 4 vCPUs (AMD EPYC).", "r²SCAN relaxation of the glass in our DFT code, 6 runs (127 atoms): 466 to 552 s each on 16 vCPUs (AMD EPYC, Intel Xeon).", "levels of the glass in our DFT code, once with HSE06 and twice with dielectric-dependent PBE0, 6 runs (127 atoms): 373 to 699 s each on 16 vCPUs (AMD EPYC).", "melt and quench of the insulator on the channel with PET-MAD, 10 runs (309 atoms): 1,038 to 3,419 s each on 16 vCPUs (AMD EPYC, Intel Xeon).", "r²SCAN relaxation of the stack in our DFT code, 10 runs (399 atoms): 291 to 876 s each on 16 vCPUs (AMD EPYC, Intel Xeon)."]}